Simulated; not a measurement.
{"formula": "Ag2GaAl6", "space_group": "Immm", "property": "electric field gradients and quadrupole couplings", "method": {"name": "r²SCAN", "program": "dft", "known_error": "In our tests on 74 crystals, 83 quadrupole couplings of various elements lay typically 10% from the measured ones, and within 25% four times in five, though small ones can be far off."}, "notes": ["The gradients are for atoms at rest. Vzz is the tensor's principal value of largest size. A coupling is the size of eQVzz/h, for the isotope's tabulated quadrupole moment Q (Stone, IAEA, INDC(NDS)-0833, 2021). A site's number counts its element's sites in the structure's order."], "caution": "Some of these results are doubtful; see the notes after them.", "structure": {"cell": {"a": 4, "b": 8.453, "c": 8.814}, "sites": [["Ag", "4g", 0, 0.329, 0], ["Ga", "2a", 0, 0, 0], ["Al", "4i", 0, 0, 0.3386], ["Al", "8l", 0, 0.3348, 0.3277]], "relaxed_in": "r²SCAN", "starting_structure": "a calculated one from the Alexandria database"}, "values": {"sites": {"Ag": {"Vzz_1e21_V_per_m2": -0.86, "asymmetry": 0.53}, "Ga": {"Vzz_1e21_V_per_m2": 2.32, "asymmetry": 0.17, "isotope": "69Ga", "quadrupole_coupling_size_MHz": 9.58, "highest_NQR_line_MHz": 4.82}, "Al1": {"Vzz_1e21_V_per_m2": -0.23, "asymmetry": 0.56, "Vzz_axis": "along b (towards a neighbouring Al)", "isotope": "27Al", "quadrupole_coupling_size_MHz": 0.818, "highest_NQR_line_MHz": 0.233}, "Al2": {"Vzz_1e21_V_per_m2": 0.64, "asymmetry": 0.98, "isotope": "27Al", "quadrupole_coupling_size_MHz": 2.28, "highest_NQR_line_MHz": 0.606}}}, "ground_state": {"method": "r²SCAN", "program": "dft", "energy_above_hull_meV_per_atom": 87, "magnetic_order": "none"}, "notes_on_the_results": {"notes": ["At Al1, a coarser mesh of k-points changes the gradient by 8%.", "By Löwdin's projections, Al1's p orbital along the axis of Vzz holds 0.74 electrons, and the two across it 0.75 each on average; Al2's p orbital along the axis of Vzz holds 0.72 electrons, and the two across it 0.71 each on average. These counts move charge from anions to cations, so they compare only between sites with like neighbours, and to about 0.03 electron. In our tests an imbalance of under 0.2 electron followed the gradient poorly.", "At Ag and Ga, a coarser mesh of k-points may change the gradient by up to a quarter, or by 0.04 × 10²¹ V/m² where it is small.", "Where the asymmetry is near 1, Vzz's sign and axis say little.", "The remaining notes are on the crystal's structure and ground state.", "The crystal's relaxation began in space group C2/m with 9 atoms in the primitive cell, and ended within 0.03 Å of the higher symmetry of space group Immm."]}, "run_times": {"this_property": ["r²SCAN single point with electric field gradients, 2 runs (9 atoms): 9 s (1,296 k-points) and 24 s (3,000 k-points) on 16 vCPUs (AMD EPYC).", "r²SCAN single point (9 atoms, 576 k-points): 11 s on 16 vCPUs (AMD EPYC).", "Together these used 12 vCPU-minutes."]}}